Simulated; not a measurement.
{"formula": "Sr2Pd4PtSb3", "space_group": "P-4m2", "property": "Mössbauer parameters", "of": {"nucleus": "121Sb"}, "method": {"name": "r²SCAN", "program": "dft", "known_error": "In our tests its isomer shifts missed 16 measured ones by 0.5 mm/s on average, and its quadrupole couplings missed 83 measured ones of various elements, three of them Sb's, by 10% in the median."}, "notes": ["The parameters are for atoms at rest. Velocities are for the γ ray of 37.13 keV. The coupling is eQVzz, for the ground level's tabulated quadrupole moment Q of −543 mb (Stone, IAEA, INDC(NDS)-0833, 2021). A site's number counts its element's sites in the structure's order.", "The isomer shift is against InSb, from the density at the nucleus by a straight line that is fitted to the measured shifts of 16 sites. In our tests that line put InSb itself at +0.47 mm/s, and not at zero. How well it ranks similar crystals hasn't been tested.", "Spin–orbit coupling is left out, which can move the gradients at and beside Pt and Sb. In our tests it moved some heavy elements' by next to nothing, and Bi's in Bi₂Se₃ by over half.", "Where the asymmetry is near 1, the signs and Vzz's axis say little."], "caution": "Some of these results are doubtful; see the notes after them.", "structure": {"cell": {"a": 4.503, "c": 10.995}, "sites": [["Sr", "2g", 0, 0.5, 0.2604], ["Pd", "1a", 0, 0, 0], ["Pd", "1b", 0.5, 0.5, 0], ["Pd", "2g", 0, 0.5, 0.6347], ["Pt", "1c", 0.5, 0.5, 0.5], ["Sb", "1d", 0, 0, 0.5], ["Sb", "2g", 0, 0.5, 0.8705]], "relaxed_in": "r²SCAN", "starting_structure": "a calculated one from the Alexandria database"}, "values": {"sites": {"Sb1": {"isomer_shift_mm_per_s": 0.34, "quadrupole_coupling_mm_per_s": 5.82, "Vzz_1e21_V_per_m2": -13.3, "asymmetry": 0, "Vzz_axis": "along c"}, "Sb2": {"isomer_shift_mm_per_s": 1.44, "quadrupole_coupling_mm_per_s": -0.39, "Vzz_1e21_V_per_m2": 0.88, "asymmetry": 0.96, "Vzz_axis": "at right angles to c"}}, "mean_isomer_shift_mm_per_s": 1.08}, "ground_state": {"method": "r²SCAN", "program": "dft", "energy_above_hull_meV_per_atom": 68, "magnetic_order": "none"}, "notes_on_the_results": {"notes": ["At Sb2, a coarser mesh of k-points changes the quadrupole coupling by 0.03 mm/s.", "By Löwdin's projections, Sb1's valence shell holds 1.55 s and 3.44 p electrons, of which the p orbital along the axis of Vzz holds 1.20 electrons, and the two across it 1.12 each on average; Sb2's valence shell holds 1.50 s and 3.53 p electrons, of which the p orbital along the axis of Vzz holds 1.19 electrons, and the two across it 1.17 each on average. These counts move charge from anions to cations, so they compare only between sites with like neighbours, and to about 0.03 electron. In our tests an imbalance of under 0.2 electron followed the gradient poorly. In a few test crystals an s electron was worth about −19 mm/s of shift, and a p electron +1."]}, "run_times": {"this_property": ["r²SCAN single point with electric field gradients (10 atoms, 1,690 k-points): 27 s on 16 vCPUs (AMD EPYC).", "r²SCAN single point with electric field gradients (10 atoms, 784 k-points): 2.0 min on 4 vCPUs (Intel Xeon).", "r²SCAN single point (10 atoms, 384 k-points): 96 s on 4 vCPUs (Intel Xeon).", "Together these used 22 vCPU-minutes."]}}